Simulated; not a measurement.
{"formula": "LiFeO2", "space_group": "I4_1/amd", "property": "lattice thermal conductivity", "of": {"temperature_K": 300}, "method": {"name": "the phonons' Boltzmann equation with three-phonon, four-phonon and isotope scattering but none by spins, and wave-like tunnelling between branches, on forces from r²SCAN+U", "program": "The DFT code, phono3py 4.13 and FourPhonon 1.3, with our own scripts for the force constants", "known_error": "In our test of r²SCAN near 300 K on 7 crystals with such strongly damped phonons, it was typically a factor of 1.4 from the measured value, and mostly too low. None of those was a metal or a magnet, or held hydrogen."}, "notes": ["The crystal is taken as perfectly ordered, and any mixing of its elements on one kind of site, as in a solid solution, would usually lower the conductivity, and greatly if their masses differ widely.", "The conductivity is a mean over directions, for the perfect lattice as it is at 0 K, whether or not that survives to this temperature.", "The force constants were fitted to the forces in 48 randomly displaced supercells, with Born charges found by perturbation theory with PBEsol+U, on the crystal as relaxed in that, with a U of 3.5 eV on Fe.", "The strongest bonds set the cubic forces' share, which says little of a loosely held atom.", "The carriers' medians are weighted by the heat that each mode carries, and that of the free path needn't be the product of the other two. These medians follow whichever modes still carry the heat, so more scattering can raise them.", "Branches are counted from the lowest at each wavevector.", "The phonons' mesh has 1,210 wavevectors, and a listed mode's share of the heat is that of all its equivalent wavevectors together. The modes nearest Γ also stand for the longer waves that the mesh misses, so their shares, and those of the lowest frequencies, depend on the mesh. The four-phonon rates are sampled at random, so the lifetime and share of a mode that is scattered mostly that way can be far off.", "Tunnelling between branches is in the conductivity, and is left out of the shares of the heat and of the medians.", "The heat capacity and the diffusivity too are the vibrations' alone.", "Wavevectors q are in the reciprocal axes of the conventional cell.", "The remaining notes are on the crystal's structure and ground state.", "In our tests on oxides, the gap in r²SCAN with a U missed measured ones by 0.5 eV on average, and was about as often too wide as too narrow.", "r²SCAN+U can choose the wrong magnetic order, or give one to a crystal that really has none."], "caution": "Some of these results are doubtful; see the notes after them.", "values": {"conductivity_W_per_m_K": 7.6, "conductivity_by_axis_W_per_m_K": {"a": 8.1, "b": 8.1, "c": 6.6}, "isotopically_pure_conductivity_W_per_m_K": 7.6, "conductivity_in_100_nm_grains_W_per_m_K": 4.3, "conductivity_by_axis_within_one_100_nm_grain_W_per_m_K": {"a": 4.4, "b": 4.4, "c": 4.0}, "frequency_below_which_heat_is_carried_in_100_nm_grains_cm-1": {"50%": 109, "90%": 371}, "percent_of_heat_by_the_lowest_three_branches_in_100_nm_grains": 68, "lattice_thermal_diffusivity_mm2_per_s": 2.1, "isochoric_heat_capacity_MJ_per_m3_K": 3.56, "heat_carriers": {"median_free_path_nm": 87, "median_speed_km_per_s": 4.7, "median_lifetime_ps": 21, "percent_of_heat_capacity_that_carries_half_the_heat": 0.2}, "frequency_below_which_heat_is_carried_cm-1": {"50%": 77, "90%": 305}, "percent_of_heat_by_frequency_cm-1": {"0 to 50": 31, "50 to 100": 36, "100 to 150": 15, "150 to 200": 3, "200 to 250": 3, "250 to 300": 2, "300 to 350": 4, "350 to 400": 2, "over 400": 4}, "percent_of_heat_by_branch": {"1": 13, "2": 58, "3": 12, "4": 1, "5": 1, "6": 1, "7 to 24": 14}, "modes_that_carry_the_most_heat": [{"branch": 2, "at": "q = (1/11, 0, 0)", "equivalent_wavevectors": 4, "frequency_cm-1": 40, "speed_km_per_s": 5.3, "lifetime_ps": 130, "percent_of_heat": 17.9}, {"branch": 2, "at": "q = (1/11, 0, 1/5)", "equivalent_wavevectors": 8, "frequency_cm-1": 55, "speed_km_per_s": 5.0, "lifetime_ps": 29, "percent_of_heat": 6.3}, {"branch": 2, "at": "q = (1/11, 1/11, 0)", "equivalent_wavevectors": 4, "frequency_cm-1": 52, "speed_km_per_s": 4.8, "lifetime_ps": 47, "percent_of_heat": 4.7}, {"branch": 2, "at": "q = (2/11, 0, 1/5)", "equivalent_wavevectors": 8, "frequency_cm-1": 86, "speed_km_per_s": 4.6, "lifetime_ps": 32, "percent_of_heat": 4.6}, {"branch": 2, "at": "q = (0, 0, 1/5)", "equivalent_wavevectors": 2, "frequency_cm-1": 37, "speed_km_per_s": 4.7, "lifetime_ps": 73, "percent_of_heat": 4.3}, {"branch": 1, "at": "q = (0, 0, 1/5)", "equivalent_wavevectors": 2, "frequency_cm-1": 37, "speed_km_per_s": 4.7, "lifetime_ps": 73, "percent_of_heat": 4.3}, {"branch": 2, "at": "q = (2/11, 0, 0)", "equivalent_wavevectors": 4, "frequency_cm-1": 78, "speed_km_per_s": 4.7, "lifetime_ps": 45, "percent_of_heat": 3.5}, {"branch": 2, "at": "q = (1/11, 0, 2/5)", "equivalent_wavevectors": 8, "frequency_cm-1": 82, "speed_km_per_s": 4.4, "lifetime_ps": 24, "percent_of_heat": 3.2}], "heat_capacity_weighted_anharmonic_linewidth_percent_of_frequency": 5.7, "that_linewidth_without_four_phonon_scattering_percent": 2.3, "cubic_forces_at_classical_thermal_displacements_percent_of_harmonic": 16, "four_phonon_percent_of_heat_carrying_phonons_scattering": 32, "tunnelling_percent_of_conductivity": 9}, "structure": {"origin_choice": 2, "cell": {"a": 4.05, "c": 8.733}, "sites": [["Li", "4a", 0, 0.75, 0.125], ["Fe", "4b", 0, 0.25, 0.375], ["O", "8e", 0, 0.25, 0.1433]], "relaxed_in": "r²SCAN+U (U = 2.5 eV on Fe)", "starting_structure": "a calculated one from the Materials Project"}, "ground_state": {"method": "r²SCAN+U", "program": "dft", "energy_above_hull_meV_per_atom": 0, "magnetic_order": "antiferromagnetic"}, "notes_on_the_results": {"notes": ["The forces are those of the antiferromagnetic state that was calculated, at 0 K. Its spins then have less symmetry than the crystal, so the fit averages the force constants over their domains, and misses the harmonic forces by 3.3%. Heat that the spins carry is left out, and so is their scattering of phonons. That scattering would lower the lattice's part, above all where the spins are disordered. In our test at 300 K, MnF₂, MnO and MnTe, and NiO and Fe₂O₃ with a U, came out at 0.7 to 1.4 times their measured conductivities, but Cr₂O₃ at 3.4 times.", "The conductivity would be 79% higher without four-phonon scattering, and 1% higher in the relaxation-time approximation. The rise without four-phonon scattering is more than those collisions' share suggests, partly since it rests on modes with little other scattering, which are sampled coarsely.", "Our own correction for the longest sound waves, which phono3py's mesh samples poorly, gives 18% of the conductivity.", "The grains' walls are taken to scatter every phonon. The conductivity in grains includes 0.67 W/(m K) of tunnelling, which was calculated again with the walls' scattering added to the modes' widths. The values by axis within one grain include tunnelling.", "Tunnelling isn't calculated again for the mean values without four-phonon scattering and with one isotope of each element, but is held at 0.67 W/(m K).", "By the fitted force constants, the lowest optical mode at Γ is 149 cm⁻¹, moving the atoms mostly along c, with 86% of its kinetic energy on Li and 14% on O; and the lowest mode of the waves that double the cell, at q = (1/2, 0, 1/2), is 116 cm⁻¹, moving the atoms mostly along c, with 64% of its kinetic energy on Fe, 19% on Li and 17% on O. A mode can be low because its atoms are heavy, so these shares needn't show which atom is held most loosely.", "At 300 K its phonons are strongly damped. Heat then also shifts their frequencies, which is left out, and can change the value by a third or more.", "A separate calculation of its harmonic spectrum, by frozen waves, found no imaginary mode at its own wavevectors."]}, "run_times": {"this_property": ["Drawing of randomly displaced supercells: 1 s on 4 vCPUs (AMD EPYC).", "r²SCAN+U single point, 52 runs (spin-polarised): from 10 s (64 atoms, 6 k-points) to 29 s (80 atoms, 9 k-points) on 16 vCPUs (AMD EPYC), summing to 15 min.", "PBEsol+U single point (16 atoms, 60 k-points, spin-polarised): 8 s on 4 vCPUs (AMD EPYC).", "PBEsol+U single point (16 atoms, 280 k-points, spin-polarised): 9 s on 16 vCPUs (AMD EPYC).", "PBEsol+U relaxation (16 atoms, 60 k-points, spin-polarised, 6 steps): 10 s on 16 vCPUs (AMD EPYC).", "PBEsol+U single point with band energies, 4 runs (16 atoms, 280 k-points, spin-polarised): from 9 s (bands at 45 k-points) to 14 s (bands at 121 k-points) on 16 vCPUs (AMD EPYC), summing to 42 s.", "PBEsol+U DFPT permittivity and Born charges with their ground state (16 atoms, 5×5×5 k-mesh, further k-points of its own for the field's response, spin-polarised): 21 s on 16 vCPUs (AMD EPYC).", "phono3py and FourPhonon, phonon Boltzmann transport with three-phonon scattering and randomly sampled four-phonon processes, after a fit of force constants to given forces (8 atoms, 1,210 three-phonon q-points): 2.7 min on 16 vCPUs (AMD EPYC).", "Together these used 5.2 vCPU-hours."]}}